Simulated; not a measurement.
{"formula": "SrGa2S4", "space_group": "Fddd", "property": "orbital make-up of the electronic states", "method": {"name": "r²SCAN, with Löwdin's projections of the states", "program": "our DFT code", "known_error": "In our tests on 61 crystals, our DFT code and VASP agreed within 0.05 eV on a centre and 1 point on a share nine times in ten, but another choice of orbitals often changes a share by 10 to 60% of itself, and typically moves a centre by 0.1 eV, or by 0.3 for an early metal's d and 0.7 for a metal's p."}, "notes": ["Our DFT code projects the states on free atoms' orbitals, made orthogonal by Löwdin's method, and our own script averages over energy, so counts and shares are approximate.", "A shell's centre is the mean energy of the middle 80% of its filled states, over all its element's atoms, and its marks are the means around their 10% and 90% points. Its count includes its share of the bonds, so a formally empty shell has one too.", "Energies are from the valence-band top, and states are counted down to −17 eV. A shell may have gaps between its marks, so its centre is a mean and needn't be a level. Weight in a distant band can pull a mark far out, and the centre too.", "The shares of the highest filled and the lowest empty state are means over any states that are degenerate with them. Those within 0.3 eV can differ, since a flatter band nearby can outweigh that state.", "The rest of the states lies in shells that aren't named, such as most elements' outer s, or in no orbital, as between the atoms. Most metals' empty p shells aren't projected on, so their neighbours' counts and shares take in part of that weight.", "The empty d shell of Sr is projected on for the shares, and not for the counts.", "The d shell of Sr is wide enough to take in part of the neighbours' states, so its weight in the filled states can be too high.", "The remaining notes are on the crystal's structure and ground state.", "The gap in r²SCAN is typically 20 to 30% too narrow, by our tests."], "values": {"filled_shells": {"Ga 4s": {"electrons_per_atom": 0.9, "centre_eV": -7.04, "lower_mark_eV": -12.9, "upper_mark_eV": -3.8}, "Ga 4p": {"electrons_per_atom": 1.7, "centre_eV": null, "lower_mark_eV": null, "upper_mark_eV": -1.5}, "S 3p": {"electrons_per_atom": 4.8, "centre_eV": -1.81, "lower_mark_eV": -4.6, "upper_mark_eV": -0.5}}, "shares_within_0.3_eV_of_the_valence_band_top_percent": {"S 3p": 94, "Sr 4d": 2, "Ga 4p": 1, "the rest": 2}, "shares_within_0.3_eV_of_the_conduction_band_bottom_percent": {"Ga 4s": 38, "Sr 4d": 24, "S 3p": 20, "Ga 4p": 8, "the rest": 10}, "shares_of_the_highest_filled_state_percent": {"S 3p": 97, "Sr 4d": 1, "Ga 4p": 1, "the rest": 2}, "shares_of_the_lowest_empty_state_percent": {"Ga 4s": 40, "Sr 4d": 30, "S 3p": 15, "Ga 4p": 8, "the rest": 8}}, "structure": {"origin_choice": 2, "cell": {"a": 12.257, "b": 20.592, "c": 21.041}, "sites": [["Sr", "8a", 0.125, 0.125, 0.125], ["Sr", "8b", 0.125, 0.125, 0.625], ["Sr", "16g", 0.125, 0.125, 0.3733], ["Ga", "32h", 0.0858, 0.3037, 0.2498], ["Ga", "32h", 0.1235, 0.2627, 0.7505], ["S", "32h", 0.0011, 0, 0.9182], ["S", "32h", 0.0012, 0.2503, 0.6685], ["S", "32h", 0.0062, 0.3451, 0.499], ["S", "32h", 0.0149, 0.0773, 0.751]], "relaxed_in": "r²SCAN", "starting_structure": "a calculated one from the Materials Project"}, "ground_state": {"method": "r²SCAN", "program": "our DFT code", "energy_above_hull_meV_per_atom": 0, "magnetic_order": "none"}, "notes_on_the_results": {"notes": ["Part of Ga 4p lies far down, among the s bands, which pull its lower mark down to −12.4 eV, and can pull its centre too, which comes out at −5.77 eV, so neither is given as a value."]}, "run_times": {"this_property": ["Our DFT code, r²SCAN single point with density of states, 2 runs (56 atoms, 3×3×3 k-mesh, 6×6×6 k-mesh for the density of states): 4.7 to 5.3 min each on 16 vCPUs (AMD EPYC).", "Of these, the runs added for the analysis of the shells (methods run: r²SCAN) used 85 vCPU-minutes.", "Of these, the runs added for the analysis of the band edges (methods run: r²SCAN) used 76 vCPU-minutes.", "A calculation may also rest on runs that weren't added for it."]}}